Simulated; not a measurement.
{"formula": "PdPt2Zn8", "space_group": "Immm", "property": "Bader charges", "method": {"name": "r²SCAN, with Bader's analysis of the density", "program": "our DFT code", "known_error": "In our tests on over 100 crystals, our DFT code's and VASP's mean charges of an element differed by 0.01 e in the median, and by about 0.3 e at most, in perchlorates, where our DFT code's match a calculation with all the electrons."}, "notes": ["Sites are numbered by element in the order of the structure's list, and are given only where an element's atoms differ by 0.05 e or more.", "A Bader charge is not an oxidation state: in a salt it's usually smaller, and in an alloy it also counts how the atoms share the space.", "Our own script averages the atoms' charges, and gives any maximum of the density on a bond between two like atoms of a non-metal or metalloid to those atoms.", "Electrons between the atoms, as in an electride, count as an atom's unless the density has a maximum there.", "The values leave out spin–orbit coupling."], "values": {"mean_charges_e": {"Pd": -0.68, "Pt": -1.16, "Zn": 0.37}, "charges_of_unlike_sites_e": {"Zn1": 0.28, "Zn2": 0.41, "Zn3": 0.4}, "mean_basin_volumes_Å3": {"Pd": 17.8, "Pt": 20.8, "Zn": 12.6}}, "structure": {"cell": {"a": 4.11, "b": 6.862, "c": 11.356}, "sites": [["Pd", "2a", 0, 0, 0], ["Pt", "4i", 0, 0, 0.2966], ["Zn", "4h", 0, 0.1936, 0.5], ["Zn", "4j", 0.5, 0, 0.1475], ["Zn", "8l", 0, 0.2901, 0.1472]], "relaxed_in": "r²SCAN", "starting_structure": "a calculated one from the Alexandria database"}, "ground_state": {"method": "r²SCAN", "program": "our DFT code", "energy_above_hull_meV_per_atom": 27, "magnetic_order": "none"}, "run_times": {"this_property": ["Our DFT code, r²SCAN single point with Bader charges (11 atoms, 540 k-points): 55 s on 4 vCPUs (AMD EPYC)."]}}